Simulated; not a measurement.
{"defect": "H in place of O", "place": "1.3 Å from the electrode's outer plane at interface 1", "stack": "amorphous HfO₂ between W(110) electrodes with 6.2 more O per nm²", "series": ["H in place of O, in a stack of amorphous HfO₂ between W(110) electrodes with 6.2 more O per nm², by its depth", "Impurities in place of O at interface 1, in a stack of amorphous HfO₂ between W(110) electrodes with 6.2 more O per nm², by the element", "H in place of O at the interface, for amorphous HfO₂ between electrodes, by the electrode"], "model": "The clean cell has 250 atoms and an area of 114 Å², with sides of 10.4 and 11.0 Å. It repeats the electrode and the oxide with no vacuum, so it's a shorted capacitor with two interfaces, whose outer planes of metal are 19.9 Å apart. The electrode is 5 atomic planes of bcc W(110). It has r²SCAN's lattice. The oxide has 7 O atoms beyond its formula for each interface. So thin a glass lies partly in layers along the electrodes. The learned potential PET-MAD melted the oxide and cooled it over 19 ps to its bulk's density, with springs that kept the electrode whole and the layers from mixing. r²SCAN took the lowest of 3 such stacks, tried 28 local disturbances on it (none of the last round lowered it by over 0.06 eV), and relaxed its atoms and period. It is one model, and a real interface has many structures. A barrier comes from a straight line through the oxide's inner potentials, extended towards the metal, though in a glass they can bend. ", "method": "Plane-wave PAW DFT, with waves that fade out about a cutoff of 510 eV and end at 561, a shifted 2×2×1 k-mesh and 0.2 eV of Gaussian smearing, extrapolated to none. The meta-GGA r²SCAN relaxed all the atoms. The screened hybrid HSE06, the meta-GGA LAK and the GGA PBEsol are single points on its structures. Each functional's last run had a search for lower electronic states, and a free spin unless a note says otherwise. A hybrid gives the oxide the widest gap of these, and is the least suited to the metal. The learned potential PET-MAD relaxed 14 starts at this site. r²SCAN relaxed 3 of the resulting forms. Before r²SCAN's lowest form was chosen, another learned potential relaxed 64 distortions of the best so far, and r²SCAN relaxed 2 of the new forms that it gave. The lattice is the clean stack's. Every formation energy includes r²SCAN's step to a 4×4×1 mesh, which is +0.01 eV. The oxide's band edges are its bulk's in the same functional, lined up by the potential at its inner atoms. A glass's lie in the tails of its bands. The cell is neutral, so any charge on the defect comes from the electrodes, whose Fermi level sets it. Every value is for this cell's 8.8 × 10¹³ defects per cm², with no correction to a lone defect. Inside the oxide that density favours smaller charges, lowers a positive defect's levels and raises a negative one's. No value has vibrations or temperature.", "known_errors": "Against 10 measured barriers for electrons, in stacks with stoichiometric interfaces, HSE06 was 1.34 eV off on average (42% of their size), mostly too low. That failed our check, as it did no better between like cases than predicting no change. Against 8 measured barriers for electrons, in stacks with oxidised interfaces, HSE06 was 0.80 eV off on average (25% of their size), mostly too low. That failed our check, as it did no better between like cases than predicting no change. A defect's shift of the barrier had the measured sign in 9 of 9 cases in HSE06, as a median over sites, though 7 of those medians were under 0.1 eV. No formation energy or size of a shift was checked. Where this model's barriers differ from a real gate's, a defect inside the oxide can take another charge there, and its energy differs by about its charge times that. In r²SCAN, doubling the cell's area (at one k-point) lowered the formation energies of charged defects inside the oxide by 0.07 to 0.21 eV in HfO₂ (four cases, averaging 3.5% of their mean size) and by 0.4 to 0.5 eV in SiO₂ (three, 23%). It moved two in amorphous Al₂O₃ by −0.1 and +0.7 eV, the second of which had rebuilt the small cell's glass, and two at an interface by up to 0.06 eV. A harder search, from other random starts, agreed within 0.02 eV in 22 of 23 sampled cases, and lowered one O vacancy in a glass by 1.4 eV (23%). Both used only PET-MAD. Further starts from another learned potential lowered 5 of 50 cases by over 0.1 eV, by a median of 0.4 eV (19%) and up to 4.8, and the method says whether this case had those. No search annealed, so a lower form can still be missed, above all in a glass.", "conventions": "A formation energy exchanges atoms with H₂ molecules and O₂ molecules. Edges and peaks count from the Fermi level, and the near atoms' places from the defect, with z rising through the oxide from interface 1 to 2. The barrier runs from the Fermi level to the oxide's conduction edge. The bands' shift fades towards a far electrode because the two are shorted. The barrier's shift follows that of the bands back to the nearer interface, and a positive one raises the electrode's effective work function. A peak is one in the density of Kohn–Sham states on the oxide's atoms near the defect, between −5 and +2.8 eV, and isn't a charge transition level. An orbital of both spins that lay wholly on those atoms would count as two states.", "the_site_in_the_clean_stack_in_r²SCAN": [{"atom": "O97", "bonds_angstrom": ["W 2.04", "Hf 2.05", "W 2.06"], "bader_charge": -1.27}], "formation_energy_eV": {"HSE06": 3.58, "LAK": 3.77, "r²SCAN": 3.82, "PBEsol": 3.59}, "shift_of_that_barrier_eV": {"HSE06": -0.08, "LAK": -0.07, "r²SCAN": -0.07, "PBEsol": -0.05}, "agreement_of_the_functionals": {"formation_energy": "the same sign in all, with a spread of 0.24 eV, or 7% of its mean size", "shift_of_the_barrier": "the same sign in all, with a spread of 0.03 eV, or 44% of its mean size"}, "relaxed_structure": {"r²SCAN": {"bonds_angstrom": {"H251": {"W70": 1.89, "W67": 1.95, "Hf94": 2.18}}, "largest_move_of_a_host_atom_angstrom": {"within 5 Å": 0.14, "beyond": 0.06}, "near_atoms_angstrom": {"H251": [0.0, 0.0, 0.0], "W70": [-0.13, -1.38, -1.29], "W67": [-0.23, 1.48, -1.25], "Hf94": [0.9, -0.95, 1.74], "O242": [-1.06, -0.34, 2.2], "O124": [2.54, -0.35, 0.6], "O175": [-2.0, -1.82, 0.03], "O177": [-0.24, 2.65, 0.53], "W66": [2.37, 0.86, -1.19], "O140": [-2.67, 0.78, 0.28], "Hf95": [-0.63, 1.85, 2.32], "O131": [1.19, 0.95, 2.64], "W71": [-2.83, -0.57, -1.38], "O141": [0.4, -2.9, 1.56], "W69": [2.5, -1.84, -1.24], "Hf101": [-3.02, -0.89, 1.66], "W53": [1.04, -0.25, -3.5]}}}, "other_minima_without_the_electronic_search": {"r²SCAN": [{"eV_higher": 1.0, "bonded_to": "two W and one Hf"}, {"eV_higher": 1.04, "bonded_to": "two W and one Hf"}]}, "electrons": {"HSE06": {"oxide_edges_nearest_the_defect_in_the_clean_stack_eV": {"valence": -4.11}, "those_edges_as_the_layer_of_defects_shifts_them_eV": {"valence": -4.16, "conduction": 1.4}, "peaks_that_it_adds_in_that_gap": "none found", "bader_electrons_gained_by_the_electrode": 0.57, "bader_charges": {"H251": -0.54, "W70": 0.24, "W67": 0.47, "Hf94": 2.6}, "their_changes_from_the_clean_stack": {"W70": -0.19, "W67": -0.24, "Hf94": -0.1}, "spin_on_the_near_atoms_muB": 0.0, "shift_of_the_oxide's_bands_eV_by_distance_from_that_interface": {"5 Å": -0.05, "7 Å": -0.05, "10 Å": -0.04, "13 Å": -0.03, "16 Å": -0.02}}, "LAK": {"oxide_edges_nearest_the_defect_in_the_clean_stack_eV": {"valence": -3.47}, "those_edges_as_the_layer_of_defects_shifts_them_eV": {"valence": -3.51, "conduction": 1.07}, "peaks_that_it_adds_in_that_gap": "none found", "bader_electrons_gained_by_the_electrode": 0.54, "bader_charges": {"H251": -0.59, "W70": 0.26, "W67": 0.49, "Hf94": 2.61}, "their_changes_from_the_clean_stack": {"W70": -0.18, "W67": -0.22, "Hf94": -0.1}, "spin_on_the_near_atoms_muB": 0.0, "shift_of_the_oxide's_bands_eV_by_distance_from_that_interface": {"5 Å": -0.04, "7 Å": -0.05, "10 Å": -0.04, "13 Å": -0.03, "16 Å": -0.02}}, "r²SCAN": {"oxide_edges_nearest_the_defect_in_the_clean_stack_eV": {"valence": -3.37}, "those_edges_as_the_layer_of_defects_shifts_them_eV": {"valence": -3.4, "conduction": 1.04}, "peaks_that_it_adds_in_that_gap": "none found", "bader_electrons_gained_by_the_electrode": 0.54, "bader_charges": {"H251": -0.55, "W70": 0.25, "W67": 0.47, "Hf94": 2.55}, "their_changes_from_the_clean_stack": {"W70": -0.18, "W67": -0.23, "Hf94": -0.1}, "spin_on_the_near_atoms_muB": 0.0, "shift_of_the_oxide's_bands_eV_by_distance_from_that_interface": {"5 Å": -0.04, "7 Å": -0.04, "10 Å": -0.03, "13 Å": -0.03, "16 Å": -0.02}}, "PBEsol": {"oxide_edges_nearest_the_defect_in_the_clean_stack_eV": {"valence": -3.04}, "those_edges_as_the_layer_of_defects_shifts_them_eV": {"valence": -3.06, "conduction": 0.83}, "peaks_that_it_adds_in_that_gap": "none found", "bader_electrons_gained_by_the_electrode": 0.52, "bader_charges": {"H251": -0.49, "W70": 0.23, "W67": 0.44, "Hf94": 2.42}, "their_changes_from_the_clean_stack": {"W70": -0.18, "W67": -0.24, "Hf94": -0.11}, "spin_on_the_near_atoms_muB": 0.0, "shift_of_the_oxide's_bands_eV_by_distance_from_that_interface": {"5 Å": -0.02, "7 Å": -0.03, "10 Å": -0.02, "13 Å": -0.02, "16 Å": -0.01}}}, "run_times": ["search of the defect's forms with the learned potential PET-MAD (250 atoms): 167 s on 16 vCPUs (AMD EPYC).", "relaxation with r²SCAN, 6 runs (250 atoms): 175 to 1,787 s each on 16 vCPUs (AMD EPYC, AMD EPYC 9755, Intel Xeon, Intel Xeon Platinum 8259CL).", "single point with r²SCAN, 3 runs (250 atoms): 482 to 3,589 s each on 32 vCPUs (AMD EPYC, Intel Xeon).", "relaxations with a learned potential, and not DFT (250 atoms): 12 s on one shared H100.", "single point with r²SCAN (250 atoms): 21 s on one H100.", "single point with HSE06, 2 runs (250 atoms): 222 to 271 s each on one H100.", "single point with LAK (250 atoms): 974 s on 32 vCPUs (AMD EPYC).", "single point with LAK (250 atoms): 90 s on one H100.", "single point with PBEsol (250 atoms): 487 s on 32 vCPUs (AMD EPYC).", "single point with PBEsol (250 atoms): 40 s on one H100."]}